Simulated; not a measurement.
{"material": "amorphous B₆₇Si₂₄N₉ at 2.292 g/cm³", "nominal_atomic_percent": {"B": 67.0, "N": 9.0, "Si": 24.0}, "how_its_cells_were_made": "Learned potentials (NEPs) cooled 6 melts of about 100 atoms (starting temperature 2700 to 3300 K) at 5.9 to 27 K/ps, at the stated density. Of several coolings of each, the amorphous one of lowest energy was annealed by the learned potential PET-MAD. The amorphous ones were 6 from NEP89. VASP, in r²SCAN+rVV10 without spin, then relaxed each glass's atoms at 0 K. Springs hindered gas molecules from forming while it was hot, and where there is Si they also hinder any O from bonding to C or H. The density is an input. So fast a quench leaves far more dangling bonds than a real film has, and the composition may really crystallise or unmix.", "cells": 6, "density": {"method": "It's an input.", "g_per_cm3": 2.29}, "pressure": {"method": "The static pressure at that density, in r²SCAN+rVV10 by our DFT code.", "known_error": "It was within 1.5 GPa of VASP's in 19 films. It depends on the quench, and isn't a prediction of a deposited film's stress.", "gpa": -4.9}, "thermal_conductivity": {"method": "Calculated by the harmonic theory of Allen and Feldman, in r²SCAN+rVV10 without spin, by our plane-wave PAW DFT code. That relaxed each cell's atoms again at its volume, to 0.003 eV/Å, and found its force constants by perturbation theory, at 500 eV and the k-point (¼, ¼, ¼). They were interpolated to 4×4×4 wavevectors. The long-ranged forces of the Born charges are left out in every cell, where the filled and empty levels at that k-point, which may be a defect's, lie within 0.5 eV, and the levels there are smeared by 0.05 eV. A mode's diffusivity sums its couplings to the others by the heat flux, and we gave that sum's delta function a Gaussian's standard deviation of 1.7 to 1.8 meV, which is four spacings of the lower half of the modes. The modes have Bose–Einstein statistics, and the structure is frozen at every temperature. Anharmonicity, the long free paths of sound waves, any electrons' heat and a film's interfaces are left out.", "known_error": "It failed its check, and can read far too low. For 17 films of silicon nitride, silicon and carbon at room temperature, it gave a median 0.7 of the measured value, and 0.4 to 1.0 for eight in ten. It told them apart no better than one constant does. Hydrogenated silicon came out at a third of the measured value, and a bulk diamond-like carbon at under a tenth. Three carbon films read 0.8 to 1.5 at room temperature, and 0.4 to 0.9 at 100 K.", "numerical_tests": "In tests on ten networks' cells, more k-points moved the value at 300 K by 1% or less, and the Born charges' forces by up to 3%. Twice the atoms raised silicon's by 11%. VASP's force constants, with our own sum, agreed within about 1% in one cell.", "cautions": ["Some of these results are doubtful; see the notes after them."], "at_300_k_w_per_m_k": 0.99, "its_standard_error_over_the_cells": 0.009, "by_cell_at_300_k_w_per_m_k": {"1": 0.982, "2": 1.01, "3": 1.0, "4": 0.95, "5": 0.996, "6": 1.01}, "thermal_diffusivity_at_300_k_mm2_per_s": 0.449, "by_temperature_w_per_m_k": {"100 K": 0.416, "150 K": 0.639, "200 K": 0.799, "250 K": 0.911, "300 K": 0.99, "400 K": 1.09, "500 K": 1.14, "600 K": 1.18}, "notes_on_the_results": {"cautions": ["In every cell, halving or doubling the Gaussian changes the value at 100 K by 12 to 19%."]}}, "minimum_thermal_conductivity": {"method": "Cahill and Pohl's formula, for comparison, with the speeds of sound from Voigt's averages of VASP's r²SCAN+rVV10 elastic constants. For those a learned potential proposed how the ions follow a strain.", "known_error": "For 17 films, the value at 300 K was a median 0.75 of the measured one, and 0.55 to 1.5 for eight in ten. It told them apart no better than one constant does.", "longitudinal_and_transverse_speeds_km_per_s": [9.74, 5.88], "at_300_k_w_per_m_k": 1.6, "at_high_temperature_w_per_m_k": 2.4}, "thermodynamics": {"method": "Our harmonic sums over the same r²SCAN+rVV10 modes of our DFT code, at constant volume.", "known_error": "They weren't checked against measurements. They leave out anharmonicity, expansion, the glass transition and the configurational entropy.", "heat_capacity_j_per_g_k": {"100 K": 0.235, "150 K": 0.447, "200 K": 0.647, "250 K": 0.82, "300 K": 0.962, "400 K": 1.17, "500 K": 1.3, "600 K": 1.39}, "vibrational_entropy_at_300_k_j_per_k_and_mole_of_atoms": 11.1, "zero_point_energy_mev_per_atom": 103.0}, "vibrations": {"method": "Our sums over the same harmonic r²SCAN+rVV10 modes and Allen–Feldman diffusivities of our DFT code, with the cells pooled. A participation ratio is 1 where all atoms share a mode's energy equally.", "known_error": "They weren't checked against measurements. In four cells of various glasses, VASP's wavenumbers agreed within about 5 cm⁻¹ (root mean square). So small a cell describes the lowest band poorly, and overstates a localised mode's participation ratio.", "columns": ["per cent of the modes", "their mean diffusivity in mm²/s", "per cent of the conductivity at 300 K", "their mean participation ratio at Γ"], "by_wavenumber_per_cm": {"0 to 100": [1.1, 2.235, 9.4, 0.12], "100 to 200": [8.1, 0.824, 24.1, 0.27], "200 to 300": [12.1, 0.609, 24.7, 0.36], "300 to 400": [12.6, 0.485, 18.4, 0.41], "400 to 500": [12.9, 0.343, 11.6, 0.42], "500 to 600": [12.1, 0.222, 5.9, 0.36], "600 to 700": [11.2, 0.164, 3.3, 0.3], "700 to 800": [9.4, 0.118, 1.6, 0.25], "800 to 900": [8.0, 0.076, 0.7, 0.18], "900 to 1000": [5.4, 0.04, 0.2, 0.1], "1000 to 1100": [3.5, 0.024, 0.1, 0.07], "1100 to 1200": [2.0, 0.017, 0.0, 0.06], "1200 to 1300": [1.1, 0.007, 0.0, 0.04], "1300 to 1400": [0.5, 0.001, 0.0, 0.02], "1400 to 1500": [0.1, 0.0, 0.0, 0.02]}}, "run_times": ["r²SCAN+rVV10 relaxation, perturbation theory and Allen–Feldman sums in our DFT code, 6 runs (100 atoms): 381 to 457 s each on 16 vCPUs (AMD EPYC, Intel Xeon)."]}